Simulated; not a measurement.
{"formula": "RbF", "space_group": "Fm-3m", "property": "sound speeds, the Debye temperature, and rough estimates of the thermal conductivity", "method": {"name": "Christoffel's equation for sound, starting from the crystal as relaxed in PBE", "program": "dft", "run_in": "PBE", "by_quantity": ["Debye temperature, longitudinal speed of sound, transverse speed of sound: PBE, from the elastic constants"], "in_general": "The elastic constants, from strained cells in the ground state's own method, give the speeds and the Debye temperature. Cahill's model gives the conductivity of a glass, and Slack's formula a rough one for the crystal, with no scattering calculated and the anharmonicity guessed from Poisson's ratio. In our test on 51 measured crystals, with r²SCAN's elastic constants, Slack's was typically off by a factor of 2.6, either way. The ground state's own program gives the stresses. Our own scripts fit the elastic constants to them, and apply the published formulas."}, "values": {"longitudinal_sound_speed_of_a_polycrystal_in_km/s": 3.39, "shear_sound_speed_of_a_polycrystal_in_km/s": 1.89, "Debye_mean_of_the_sound_speeds_in_km/s": 2.1, "highest_sound_speed_in_any_direction_in_km/s": 3.64, "lowest_sound_speed_in_any_direction_in_km/s": 1.7, "acoustic_impedance_of_a_polycrystal_in_MRayl": 12.4, "Debye_temperature_from_the_elastic_constants_in_K": 217, "least_lattice_thermal_conductivity_at_300_K_by_Cahill's_model_in_W/(m_K)": 0.47, "lattice_thermal_conductivity_at_300_K_by_Slack's_formula_in_W/(m_K)": 3.9}, "structure": {"cell": {"a": 5.744}, "sites": [["Rb", "4a", 0, 0, 0], ["F", "4b", 0.5, 0.5, 0.5]], "relaxed_in": "PBE", "starting_structure": "a measured one from the Crystallography Open Database"}, "notes_on_the_results": {"notes": ["Sound, from the elastic constants by the DFT code's PBE: in a polycrystal 3.39 km/s lengthwise and 1.89 in shear, from a bulk modulus of 24.6 GPa, a shear modulus of 13.1 GPa and a density of 3.66 g/cm³. Its acoustic impedance is 12.4 MRayl.", "The three waves' speeds in km/s are 3.64, 1.70 and 1.70 along a. Over all directions they range from 1.70 to 3.64.", "Debye temperature: 217 K, from a mean speed of 2.10 km/s, which is over the single crystal's directions and weights the slowest waves most.", "Cahill's model gives 0.47 W/(m K) at 300 K for the conductivity that its lattice would have as a glass, which is roughly the least that it could have.", "Slack's formula gives 3.9 W/(m K) at 300 K, for 2 atoms in the primitive cell and a Grüneisen parameter of 1.62, which is only guessed from Poisson's ratio, 0.27. No scattering of phonons was calculated."]}, "run_times": {"this_calculation": ["PBE relaxation in a fixed cell for the elastic constants, 2 runs (2 atoms, 7×7×7 k-mesh, 1 step): 1 s each on 4 vCPUs."]}}